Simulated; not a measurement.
{"formula": "CaRhF5", "space_group": "C2/c", "property": "effective masses", "method": {"name": "r²SCAN without spin–orbit coupling or phonons, as the bare bands' conductivity masses, averaged over each edge's carriers at 300 K", "program": "The DFT code and BoltzTraP2 26.3.1"}, "notes": ["A carrier's mass is the harmonic mean over directions.", "The distance to the next band is the least at one k-point, among the states within 0.1 eV of the edge.", "Coordinates of k are in the reciprocal axes of the conventional cell.", "The remaining notes are on the crystal's structure and ground state.", "In our tests on compounds of Rh, Ir, Pd, Pt or Au with oxygen or a halogen, the gap in r²SCAN was typically 30 to 50% narrower than HSE06's, which may itself be too wide."], "caution": "Some of these results are doubtful; see the notes after them.", "values": {"electron_mass_mₑ": 1.9, "electron_masses_by_direction_mₑ": {"along c": 0.69, "along b": 9.8, "normal to the bc plane": 35}, "electron_density_of_states_mass_mₑ": 5.5, "effective_density_of_conduction_states_at_300_K_per_cm3": 3.3e+20, "conduction_bottom_at": "zone-boundary point k = (1, 0, 0)", "distance_to_the_next_conduction_band_eV": 1.15, "hole_mass_mₑ": 6.2, "hole_masses_by_direction_mₑ": {"along c": 2.5, "normal to the bc plane": 21, "along b": 29}, "hole_density_of_states_mass_mₑ": 8.7, "effective_density_of_valence_states_at_300_K_per_cm3": 6.5e+20, "valence_top_at": "zone-boundary point k = (1, 0, 0)", "distance_to_the_next_valence_band_eV": 0.04}, "structure": {"cell": {"a": 9.096, "b": 6.588, "c": 7.59, "beta": 114.59}, "sites": [["Ca", "4e", 0, 0.459, 0.25], ["Rh", "4a", 0, 0, 0], ["F", "4e", 0, 0.0925, 0.25], ["F", "8f", 0.0124, 0.2981, 0.9713], ["F", "8f", 0.2356, 0.0254, 0.6226]], "relaxed_in": "r²SCAN", "starting_structure": "a calculated one from the Alexandria database"}, "ground_state": {"method": "r²SCAN", "program": "dft", "energy_above_hull_meV_per_atom": 33, "magnetic_order": "none"}, "notes_on_the_results": {"notes": ["The gap of these bands, 1.28 eV, is well under HSE06's with spin–orbit coupling, 3.10, but HSE06 can overstate the gaps of such compounds, so either may be the nearer."], "on_the_method": {"known_error": "We have no test on bands as narrow as its holes', whose masses depend strongly on the functional, and whose real carriers often hop as small polarons."}}, "run_times": {"this_property": ["r²SCAN single point with band energies, 5 runs (14 atoms, 48 k-points): from 9 s (bands at 86 k-points) to 19 s (bands at 320 k-points) on 16 vCPUs (AMD EPYC), summing to 67 s.", "BoltzTraP2, band interpolation and Boltzmann transport (14 atoms, 5 bands, 604 irreducible k-points): 9 s on 4 vCPUs (AMD EPYC).", "Together these used 18 vCPU-minutes."]}}